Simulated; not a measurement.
{"formula": "Er2Fe17C3", "space_group": "R-3m", "property": "Bader charges", "method": {"name": "r²SCAN, with Bader's analysis of the density", "program": "our DFT code", "known_error": "In our tests on ten compounds of lanthanides with 4f in the core, our DFT code's charge on the lanthanide was 0.03 to 0.08 e higher than VASP's, and no other element's differed by more."}, "notes": ["Sites are numbered by element in the order of the structure's list, and are given only where an element's atoms differ by 0.05 e or more.", "A Bader charge is not an oxidation state: in a salt it's usually smaller, and in an alloy it also counts how the atoms share the space.", "Our own script averages the atoms' charges, and gives any maximum of the density on a bond between two like atoms of a non-metal or metalloid to those atoms.", "Electrons between the atoms, as in an electride, count as an atom's unless the density has a maximum there.", "The remaining notes are on the crystal's structure and ground state.", "Er is calculated as trivalent, with its 4f electrons held in the core, so their moment and levels are left out. Its PAW file is pslibrary's, regenerated with an added f projector that was set by agreement with VASP.", "r²SCAN puts the magnetic metals Cr, Fe and Co too low in energy beside many of their compounds, so one that has been made can seem unstable, most of all where that element is among its competing phases.", "r²SCAN can give a metal moments that are too large, or that the real one lacks, and can choose the wrong order."], "structure": {"cell": {"a": 8.672, "c": 12.529}, "sites": [["Er", "6c", 0, 0, 0.3408], ["Fe", "6c", 0, 0, 0.0965], ["Fe", "9d", 0.5, 0, 0.5], ["Fe", "18f", 0.2833, 0, 0], ["Fe", "18h", 0.1632, 0.8368, 0.1797], ["C", "9e", 0.5, 0, 0]], "relaxed_in": "r²SCAN", "starting_structure": "a calculated one from the Materials Project"}, "values": {"mean_charges_e": {"Er": 1.71, "Fe": 0.05, "C": -1.43}, "charges_of_unlike_sites_e": {"Fe1": 0.08, "Fe2": -0.08, "Fe3": 0.08, "Fe4": 0.08}, "mean_basin_volumes_Å3": {"Er": 14.6, "Fe": 12.4, "C": 10.6}}, "ground_state": {"method": "r²SCAN", "program": "our DFT code", "energy_above_hull_meV_per_atom": 48, "magnetic_order_without_4f_moments": "ferromagnetic"}, "run_times": {"this_property": ["Our DFT code, r²SCAN single point with Bader charges (22 atoms, 400 k-points, spin-polarised): 89 s on 16 vCPUs (AMD EPYC)."]}}